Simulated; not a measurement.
{"formula": "ZnB2S4O16", "space_group": "P2_1/c", "property": "electric field gradients and quadrupole couplings", "method": {"name": "r²SCAN", "program": "dft", "known_error": "In our tests on 74 crystals, 83 quadrupole couplings of various elements lay typically 10% from the measured ones, and within 25% four times in five, though small ones can be far off."}, "notes": ["The gradients are for atoms at rest. Vzz is the tensor's principal value of largest size. A coupling is the size of eQVzz/h, for the isotope's tabulated quadrupole moment Q (Stone, IAEA, INDC(NDS)-0833, 2021). A site's number counts its element's sites in the structure's order.", "The remaining notes are on the crystal's structure and ground state.", "The gap in r²SCAN is typically 20 to 30% too narrow, by our tests."], "values": {"sites": {"Zn": {"Vzz_1e21_V_per_m2": -3.56, "asymmetry": 0.49, "isotope": "67Zn", "quadrupole_coupling_size_MHz": 10.5, "highest_NQR_line_MHz": 3.02}, "B": {"Vzz_1e21_V_per_m2": 0.48, "asymmetry": 0.59, "Vzz_axis": "at 69° to its shortest bond (to O)", "isotope": "11B", "quadrupole_coupling_size_MHz": 0.47, "highest_NQR_line_MHz": 0.248}, "S1": {"Vzz_1e21_V_per_m2": -5.23, "asymmetry": 0.54, "isotope": "33S", "quadrupole_coupling_size_MHz": 8.77, "highest_NQR_line_MHz": 4.6}, "S2": {"Vzz_1e21_V_per_m2": -6.38, "asymmetry": 0.07, "isotope": "33S", "quadrupole_coupling_size_MHz": 10.7, "highest_NQR_line_MHz": 5.36}, "O1": {"Vzz_1e21_V_per_m2": 14.1, "asymmetry": 0.09, "isotope": "17O", "quadrupole_coupling_size_MHz": 8.75, "highest_NQR_line_MHz": 2.62}, "O2": {"Vzz_1e21_V_per_m2": 13.9, "asymmetry": 0.06, "isotope": "17O", "quadrupole_coupling_size_MHz": 8.6, "highest_NQR_line_MHz": 2.58}, "O3": {"Vzz_1e21_V_per_m2": 16.6, "asymmetry": 0.27, "isotope": "17O", "quadrupole_coupling_size_MHz": 10.3, "highest_NQR_line_MHz": 3.03}, "O4": {"Vzz_1e21_V_per_m2": 16.0, "asymmetry": 0.37, "isotope": "17O", "quadrupole_coupling_size_MHz": 9.93, "highest_NQR_line_MHz": 2.9}, "O5": {"Vzz_1e21_V_per_m2": 14.4, "asymmetry": 0.19, "isotope": "17O", "quadrupole_coupling_size_MHz": 8.89, "highest_NQR_line_MHz": 2.65}, "O6": {"Vzz_1e21_V_per_m2": 16.3, "asymmetry": 0.45, "isotope": "17O", "quadrupole_coupling_size_MHz": 10.1, "highest_NQR_line_MHz": 2.92}, "O7": {"Vzz_1e21_V_per_m2": 16.1, "asymmetry": 0.49, "isotope": "17O", "quadrupole_coupling_size_MHz": 9.94, "highest_NQR_line_MHz": 2.86}, "O8": {"Vzz_1e21_V_per_m2": 11.8, "asymmetry": 0.2, "isotope": "17O", "quadrupole_coupling_size_MHz": 7.29, "highest_NQR_line_MHz": 2.17}}}, "structure": {"cell": {"a": 7.872, "b": 8.128, "c": 9.633, "beta": 118.6}, "sites": [["Zn", "2a", 0, 0, 0], ["B", "4e", 0.2813, 0.0524, 0.6288], ["S", "4e", 0.0021, 0.6243, 0.1662], ["S", "4e", 0.4453, 0.1482, 0.1674], ["O", "4e", -0.0001, 0.1329, 0.186], ["O", "4e", 0.0622, 0.7285, 0.619], ["O", "4e", 0.1268, 0.021, 0.6724], ["O", "4e", 0.2023, 0.0741, 0.4566], ["O", "4e", 0.2868, 0.0326, 0.088], ["O", "4e", 0.3697, 0.2024, 0.7181], ["O", "4e", 0.4187, 0.5809, 0.1666], ["O", "4e", 0.4525, 0.6917, 0.415]], "relaxed_in": "r²SCAN", "starting_structure": "a calculated one from the Open Quantum Materials Database"}, "ground_state": {"method": "r²SCAN", "program": "dft", "energy_above_hull_meV_per_atom": 0, "magnetic_order": "none"}, "notes_on_the_results": {"notes": ["By Löwdin's projections, B's p orbital along the axis of Vzz holds 0.55 electrons, and the two across it 0.58 each on average. These counts move charge from anions to cations, so they compare only between sites with like neighbours, and to about 0.03 electron. In our tests an imbalance of under 0.2 electron followed the gradient poorly."]}, "run_times": {"this_property": ["r²SCAN single point with electric field gradients (46 atoms, 72 k-points): 18 s on 16 vCPUs (AMD EPYC).", "r²SCAN single point (46 atoms, 72 k-points): 24 s on 16 vCPUs (AMD EPYC).", "Together these used 11 vCPU-minutes."]}}